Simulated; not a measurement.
{"material": "amorphous La₆₆Hf₁₇Zr₁₇ oxide", "family": "amorphous high-κ oxides", "design": {"base": "La", "second": "Zr", "second_percent": 17, "third": "Hf", "third_percent": 17, "fourth": null, "fourth_percent": 0, "nitrogen": 0}, "nominal_atomic_percent": {"Hf": 6.37, "La": 24.72, "O": 62.55, "Zr": 6.37}, "method": "One cell of this glass, which learned potentials quenched from the melt and DFT then relaxed. One cell's values scatter about the glass's. Springs kept the hot anions from pairing. So fast a quench leaves more disorder than a real glass has, and the composition may really crystallise or unmix. VASP then calculated the cells in r²SCAN+rVV10 at one k-point, without spin. A cell counts as relaxed if no force is over 0.15 eV/Å. A learned potential proposes how the ions follow a strain or a field, and directions in which it slides are pinned. That can leave one cell's modulus a fifth too high. The moduli are Voigt's averages, an upper bound. Neighbours are counted within 1.32 times the cation's usual distance to its three nearest anions, and their means are over the cations. The mean bond length averages each kind of bond's median. The formation energy is from the elements' crystals and molecules, whose runs had their own cutoff and k-meshes, with no correction. The electrons' responses are plain r²SCAN's. The spectrum is of independent electrons on a finer mesh, with the empty bands raised by HSE06's shift. Tauc's line is fitted where α is 30,000 to 200,000 per cm, and no gap is given where it ends well below the cells' lowest transitions. The index is at 633 nm, from ε∞ in a finite field, with that spectrum's dispersion.", "check_against_measurements": {"summary": "Against measurements on dense films and bulk glasses of oxides and oxynitrides, this method's mean error, and its root-mean-square error in a change, were: density 1% low and 5% (45 cases); Young's modulus 18% low and 21% (29 cases); index 1% high and 3% (34 cases); dielectric constant κ 3% low and 37% (76 cases); Tauc gap 13% low and 23% (31 cases, and 1 with no value). Over amorphous materials of all sorts, they were 1% high and 2% for 50 bond lengths, and 1% high and 13% for 53 coordination numbers. No formation energy or thermal conductivity was compared.", "properties": {"density": {"bar": "met", "least_change_taken_as_resolved": "12%"}, "Young's modulus": {"bar": "missed, with an error in a change of 21% (23% among films), against a bar of 11% and 64% for predicting no change", "least_change_taken_as_resolved": "26%"}, "refractive index": {"bar": "missed, with an error in a change of 4.1% among films, against a bar of 3.5% and 19% for predicting no change", "least_change_taken_as_resolved": "7%"}, "dielectric constant κ": {"bar": "missed, with an error in a change of 37% (45% among films), against a bar of 15% and 90% for predicting no change", "least_change_taken_as_resolved": "57%"}, "Tauc gap": {"bar": "missed, with an error in a change of 23%, against a bar of 9% and 39% for predicting no change", "least_change_taken_as_resolved": "26%"}, "mean bond length": {"bar": "missed, with an error in a change of 2.7% among films, against a bar of 2% and 22% for predicting no change", "least_change_taken_as_resolved": "4%"}, "mean coordination number": {"bar": "missed, with an error in a change of 13% (15% among films), against a bar of 10% and 69% for predicting no change", "least_change_taken_as_resolved": "17%"}}}, "known_limit": "In the comparison with measurements, five of nine films with much La or Zr had a calculated κ of 1.6 to 1.8 times the measured one, though two of LaLuO₃ had a third too little. So a rise in κ that comes from adding either may not be real.", "atoms_in_the_cell": {"Hf": 6, "La": 24, "O": 62, "Zr": 7}, "density_g_per_cm3": 6.557, "youngs_modulus_gpa": 96.463, "mean_coordination": 6.459, "mean_bond_length_angstrom": 2.373, "formation_energy_ev_per_atom": -3.713, "static_dielectric_constant": 23.977, "refractive_index": 2.083, "tauc_gap_ev": 5.142, "bulk_modulus_gpa": 91.526, "shear_modulus_gpa": 36.419, "electronic_dielectric_constant": 4.204, "hse06_gap_between_levels_at_gamma_ev": 4.689, "failures": [], "structure_from_the_learned_potential": {"cubic_cell_side_angstrom": 11.553, "positions_angstrom": {"Hf": [[5.102, 7.708, 6.092], [9.374, 4.894, 6.864], [5.132, 0.707, 3.188], [11.067, 10.546, 3.7], [4.949, 8.848, 9.153], [8.629, 0.556, 1.8]], "La": [[2.571, 1.492, 5.4], [2.041, 4.131, 0.375], [10.945, 6.242, 9.72], [6.023, 0.526, 7.223], [9.406, 8.725, 1.03], [7.465, 6.198, 3.641], [8.041, 7.873, 7.961], [3.637, 5.623, 3.433], [0.969, 3.083, 8.62], [6.452, 6.06, 10.422], [0.17, 6.273, 2.667], [8.572, 2.947, 9.312], [3.07, 6.07, 8.34], [0.216, 7.768, 6.175], [2.211, 8.234, 11.423], [5.838, 8.776, 1.439], [5.925, 3.601, 1.42], [7.696, 9.866, 4.585], [8.032, 2.679, 4.593], [9.927, 0.407, 7.07], [2.908, 9.481, 3.59], [5.237, 3.957, 6.077], [7.699, 10.896, 10.15], [3.358, 0.236, 11.294]], "O": [[7.921, 0.415, 5.67], [10.492, 4.271, 8.62], [10.059, 6.9, 7.472], [7.75, 4.836, 5.633], [7.57, 8.39, 2.783], [8.831, 6.809, 11.091], [9.516, 9.735, 8.487], [10.248, 9.916, 5.399], [5.713, 7.158, 8.151], [6.098, 2.779, 7.967], [4.692, 1.318, 1.356], [4.95, 4.208, 10.643], [9.516, 6.69, 2.237], [10.636, 5.361, 5.262], [8.975, 1.395, 0.029], [8.166, 4.279, 2.469], [7.744, 4.158, 11.204], [10.864, 0.188, 1.781], [0.763, 2.732, 6.349], [6.256, 6.297, 1.249], [4.594, 7.884, 4.131], [3.809, 8.671, 7.289], [6.439, 8.737, 10.566], [7.548, 10.589, 0.928], [3.21, 0.198, 3.597], [0.513, 11.023, 8.003], [11.388, 8.24, 11.015], [8.128, 0.803, 8.482], [6.383, 9.907, 8.092], [0.698, 2.142, 0.811], [3.498, 9.585, 1.224], [9.202, 10.472, 2.982], [5.705, 4.558, 3.774], [10.81, 1.634, 9.469], [3.345, 10.006, 9.569], [9.258, 2.841, 6.706], [2.948, 3.822, 4.97], [10.971, 4.929, 0.504], [4.225, 6.008, 6.112], [0.974, 10.984, 10.776], [7.1, 7.867, 5.768], [0.519, 0.716, 4.155], [2.708, 2.292, 10.254], [5.217, 1.705, 5.023], [5.227, 0.864, 9.846], [1.028, 8.393, 8.465], [2.115, 6.491, 1.445], [9.639, 2.009, 3.103], [3.732, 4.075, 1.787], [1.562, 6.473, 4.518], [9.929, 10.528, 10.954], [1.76, 9.668, 5.693], [1.173, 5.595, 7.128], [0.407, 8.975, 2.935], [3.477, 3.727, 7.929], [3.461, 0.228, 7.15], [3.995, 7.333, 10.22], [0.67, 3.902, 3.271], [7.064, 1.437, 2.722], [8.045, 5.407, 8.432], [1.534, 5.235, 9.917], [5.627, 10.387, 3.402]], "Zr": [[0.0, 2.069, 2.733], [11.071, 0.767, 11.28], [9.036, 5.178, 0.866], [11.285, 9.758, 9.515], [4.554, 2.765, 9.384], [1.029, 4.54, 5.419], [2.322, 10.188, 7.601]]}}, "structure_relaxed_by_dft": {"cubic_cell_side_angstrom": 11.519, "positions_angstrom": {"Hf": [[5.097, 7.69, 6.056], [9.346, 4.899, 6.84], [5.081, 0.713, 3.187], [11.046, 10.497, 3.702], [4.938, 8.819, 9.094], [8.606, 0.564, 1.796]], "La": [[2.546, 1.462, 5.396], [2.061, 4.115, 0.383], [10.923, 6.241, 9.667], [6.028, 0.54, 7.202], [9.401, 8.695, 1.031], [7.439, 6.195, 3.619], [8.019, 7.86, 7.916], [3.64, 5.601, 3.427], [0.977, 3.092, 8.6], [6.423, 6.046, 10.393], [0.172, 6.267, 2.68], [8.542, 2.94, 9.302], [3.058, 6.053, 8.283], [0.205, 7.767, 6.129], [2.214, 8.157, 11.369], [5.82, 8.751, 1.432], [5.92, 3.561, 1.421], [7.673, 9.864, 4.566], [8.008, 2.706, 4.554], [9.931, 0.472, 7.016], [2.909, 9.459, 3.554], [5.232, 3.932, 6.061], [7.673, 10.873, 10.122], [3.343, 0.213, 11.273]], "O": [[7.911, 0.435, 5.632], [10.441, 4.255, 8.609], [10.028, 6.876, 7.416], [7.706, 4.865, 5.644], [7.559, 8.386, 2.776], [8.802, 6.796, 11.075], [9.469, 9.673, 8.521], [10.199, 9.824, 5.377], [5.691, 7.125, 8.096], [6.107, 2.786, 7.969], [4.689, 1.311, 1.332], [4.919, 4.196, 10.616], [9.485, 6.656, 2.247], [10.589, 5.366, 5.213], [8.959, 1.417, 0.03], [8.146, 4.266, 2.455], [7.701, 4.143, 11.186], [10.871, 0.186, 1.801], [0.738, 2.701, 6.347], [6.178, 6.318, 1.276], [4.602, 7.839, 4.087], [3.779, 8.638, 7.234], [6.422, 8.727, 10.501], [7.507, 10.576, 0.936], [3.133, 0.228, 3.509], [0.495, 10.978, 7.966], [11.363, 8.214, 10.994], [8.121, 0.805, 8.439], [6.345, 9.857, 7.974], [0.72, 2.139, 0.818], [3.483, 9.553, 1.202], [9.191, 10.449, 2.964], [5.719, 4.467, 3.764], [10.791, 1.617, 9.426], [3.343, 9.966, 9.541], [9.247, 2.849, 6.648], [2.919, 3.795, 4.972], [10.962, 4.918, 0.506], [4.238, 5.98, 6.062], [0.981, 10.954, 10.756], [7.093, 7.853, 5.722], [0.444, 0.713, 4.235], [2.697, 2.263, 10.215], [5.161, 1.669, 5.025], [5.252, 0.837, 9.817], [1.043, 8.359, 8.45], [2.14, 6.471, 1.475], [9.611, 2.018, 3.077], [3.729, 4.043, 1.801], [1.568, 6.452, 4.545], [9.914, 10.514, 10.953], [1.749, 9.706, 5.649], [1.123, 5.53, 7.146], [0.392, 8.9, 2.936], [3.476, 3.703, 7.908], [3.446, 0.25, 7.169], [4.003, 7.301, 10.159], [0.67, 3.888, 3.28], [7.025, 1.421, 2.714], [8.024, 5.403, 8.431], [1.549, 5.284, 9.921], [5.54, 10.356, 3.46]], "Zr": [[0.018, 2.048, 2.745], [11.055, 0.787, 11.257], [9.033, 5.158, 0.859], [11.248, 9.742, 9.5], [4.547, 2.736, 9.37], [1.011, 4.508, 5.404], [2.315, 10.162, 7.585]]}}, "run_times": ["melt and quench on the learned potential PET-MAD-S 1.6 (with VASP's single points, to correct its pressure), 6 runs (96 to 104 atoms): 6,926 to 13,780 s each on 4 vCPUs (AMD EPYC).", "r²SCAN+rVV10 relaxation in VASP, 6 runs (96 to 104 atoms): 772 to 5,467 s each on 16 vCPUs (AMD EPYC, Intel Xeon).", "r²SCAN response to a field in VASP, 4 runs (96 to 104 atoms): 3,864 to 5,807 s each on 16 vCPUs (AMD EPYC).", "r²SCAN+rVV10 force constants in VASP, 4 runs (96 to 104 atoms): 1,505 to 2,125 s each on 16 vCPUs (AMD EPYC).", "r²SCAN+rVV10 elastic constants in VASP, 6 runs (96 to 104 atoms): 1,849 to 4,396 s each on 16 vCPUs (AMD EPYC, Intel Xeon).", "HSE06 levels in VASP, 4 runs (96 to 104 atoms): 381 to 630 s each on 16 vCPUs (AMD EPYC, Intel Xeon).", "r²SCAN optical spectrum in VASP, 4 runs (96 to 104 atoms): 928 to 1,881 s each on 16 vCPUs (AMD EPYC, Intel Xeon)."]}